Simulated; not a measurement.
{"formula": "BiCdPuO6", "space_group": "P-31c", "property": "orbital make-up of the electronic states", "method": {"name": "r²SCAN+U (U = 1 eV on Pu), with Löwdin's projections of the states", "program": "dft", "known_error": "We haven't tested it with a U on an f shell, and without a U another choice of orbitals often changes a share by 10 to 60% of itself, and typically moves a centre by 0.1 eV, or by 0.3 for an early metal's d and 0.7 for a metal's p."}, "notes": ["The DFT code projects the states on free atoms' orbitals, made orthogonal by Löwdin's method, and our own script averages over energy, so counts and shares are approximate.", "A shell's centre is the mean energy of the middle 80% of its filled states, over all its element's atoms, and its marks are the means around their 10% and 90% points. Its count includes its share of the bonds, so a formally empty shell has one too.", "What a shell has below the lowest energy that is counted, as in the 2s bands of N, O and F, is left out, so its count can be short.", "In our tests against measurement (in arXiv:1505.05245 and arXiv:2007.11150), r²SCAN put the d states of Zn and Cd 1.6 to 3.2 eV too high.", "Energies are from the valence-band top, and states are counted down to −12 eV, or −17 for Bi 6s and Cd 4d. A shell may have gaps between its marks, so its centre is a mean and needn't be a level. Weight in a distant band can pull a mark far out, and the centre too.", "The U lowers the filled states of the shell that it acts on and raises the empty ones, so these figures depend on its size.", "In reality the 5f states of Pu are much changed by spin–orbit coupling and by correlation, which are left out, so their figures are only a rough guide.", "The shares of the highest filled and the lowest empty state are means over any states that are degenerate with them. Those within 0.3 eV can differ, since a flatter band nearby can outweigh that state.", "The rest of the states lies in shells that aren't named, such as most elements' outer s, or in no orbital, as between the atoms. Most metals' empty p shells aren't projected on, so their neighbours' counts and shares take in part of that weight.", "The d shell of Pu is wide enough to take in part of the neighbours' states, so its weight in the filled states can be too high.", "These states are calculated without spin–orbit coupling, which would split Bi 6p.", "The remaining notes are on the crystal's structure and ground state.", "With spin–orbit coupling a gap in r²SCAN+U is usually too narrow, so it needn't be nearer the real one than the gap without.", "r²SCAN+U can choose the wrong magnetic order, or give one to a crystal that really has none."], "caution": "The crystal's structure or ground state is in some doubt; see the notes after the results.", "values": {"filled_shells": {"Bi 6s": {"electrons_per_atom": 1.8, "centre_eV": -7.42, "lower_mark_eV": -9.9, "upper_mark_eV": -0.4}, "Bi 6p": {"electrons_per_atom": 1.2, "centre_eV": -3.68, "lower_mark_eV": -4.8, "upper_mark_eV": -1.7}, "Cd 4d": {"electrons_per_atom": 9.9, "centre_eV": -6.71, "lower_mark_eV": -6.9, "upper_mark_eV": -5.7}, "Pu 6d": {"electrons_per_atom": 1.6, "centre_eV": -3.69, "lower_mark_eV": -6.7, "upper_mark_eV": -1.8}, "Pu 5f": {"electrons_per_atom": 4.7, "centre_eV": -2.02, "lower_mark_eV": -3.6, "upper_mark_eV": -0.9}, "O 2p": {"electrons_per_atom": 4.7, "centre_eV": -2.37, "lower_mark_eV": -4.6, "upper_mark_eV": -0.7}}, "shares_within_0.3_eV_of_the_valence_band_top_percent": {"O 2p": 73, "Bi 6s": 12, "Pu 5f": 6, "Cd 4d": 2, "Pu 6d": 1, "Bi 6p": 1, "the rest": 5}, "shares_within_0.3_eV_of_the_conduction_band_bottom_percent": {"Pu 5f": 76, "O 2p": 19, "Bi 6p": 1, "the rest": 4}, "shares_of_the_highest_filled_state_percent": {"O 2p": 73, "Bi 6s": 13, "Pu 5f": 5, "Cd 4d": 2, "Pu 6d": 2, "Bi 6p": 1, "the rest": 5}, "shares_of_the_lowest_empty_state_percent": {"Pu 5f": 73, "O 2p": 16, "the rest": 10}}, "structure": {"cell": {"a": 5.792, "c": 9.048}, "sites": [["Bi", "2c", "1/3", "2/3", 0.25], ["Cd", "2b", 0, 0, 0], ["Pu", "2d", "2/3", "1/3", 0.25], ["O", "12i", 0.0428, 0.3722, 0.6302]], "relaxed_in": "r²SCAN+U (U = 1 eV on Pu)", "starting_structure": "a calculated one from the Alexandria database"}, "ground_state": {"method": "r²SCAN+U", "program": "dft", "energy_above_hull_meV_per_atom": 179, "magnetic_order": "antiferromagnetic"}, "notes_on_the_results": {"notes": ["The remaining notes are on the crystal's structure and ground state.", "The ground state's moments on plutonium are the spins alone, without the orbital moments that spin–orbit coupling brings. The real moments on plutonium, and their order, may be quite different, or they may vanish.", "The electrons with a U may settle in several states, and this is the lowest that a search found in this cell.", "The ground state's band edges weren't searched for again with spin–orbit coupling, so its gap with that may be too wide."]}, "run_times": {"this_property": ["r²SCAN+U single point with density of states (36 atoms, 45 k-points, 360-point k-mesh for the density of states, spin-polarised): 9.6 min on 16 vCPUs (Intel Xeon)."]}}